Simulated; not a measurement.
{"formula": "Pr2O2Te", "space_group": "I4/mmm", "property": "point defect", "of": {"defect": "interstitial H"}, "method": {"name": "HSE06 supercell at one k-point, with the atoms held where r²SCAN left them after a search in PBEsol, and corrected for its size", "program": "VASP 6.6.1, with our DFT code for the band gap and the permittivities, and pydefect 0.10.1 for the correction", "known_error": "Hydrogen's levels were 0.09 eV from measured ones on average in eight semiconductors."}, "notes": ["Charges from +1 to −1 were calculated, in a supercell of 60 atoms whose images lie 11.6 Å apart. There, at one mean-value k-point, away from Γ, VASP relaxed eleven defect structures with PBEsol, and then, with r²SCAN, the best at each charge that the defect held. A relaxation stops, often at its first step in the second functional, once it is predicted to gain under 4 meV more in the first or 8 meV in the second, and that gain is counted. One that runs out of steps may have up to 50 meV left. The size correction (after Kumagai and Oba) uses a static permittivity of 14 to 23 by axis.", "Only its likeliest places were calculated, so a lower one may have been missed. Only the nearest neighbours are listed, so longer bonds may be left out.", "The remaining notes are on the crystal's structure and ground state.", "Pr is calculated as trivalent, with its 4f electrons held in the core, so their moment and levels are left out. Its PAW file is pslibrary's, regenerated with an added f projector that was set by agreement with VASP.", "Pr's filled 4f level can really lie above the anions' bands, and narrow the gap greatly.", "The gap in r²SCAN is usually too narrow, unless a real 4f level lies inside it.", "With spin–orbit coupling a gap in r²SCAN is usually too narrow, so it needn't be nearer the real one than the gap without.", "The ground state's values with spin–orbit coupling are our DFT code's without it, plus the changes that VASP finds in r²SCAN, since our DFT code can't add it with our PAW files that hold 4f electrons in the core."], "caution": "The crystal's structure or ground state is in some doubt; see the notes after the results.", "structure": {"cell": {"a": 4.097, "c": 13.063}, "sites": [["Pr", "4e", 0, 0, 0.3406], ["O", "4d", 0, 0.5, 0.25], ["Te", "2a", 0, 0, 0]], "relaxed_in": "r²SCAN", "starting_structure": "a measured one from the Crystallography Open Database"}, "values": {"host_band_gap_eV": 2.36, "stable_charges": [1, -1], "transition_levels": [{"charges": "+1/-1", "above_valence_band_eV": 0.93, "below_conduction_band_eV": 1.43}]}, "ground_state": {"method": "r²SCAN", "program": "our DFT code", "energy_above_hull_meV_per_atom": 0, "magnetic_order_without_4f_moments": "none"}, "notes_on_the_results": {"notes": ["VASP then ran HSE06 on three of the defect's structures and on the perfect cell, with the atoms held. Those are the states that were stable in r²SCAN or might become so, and the hybrid hasn't tested any other charge. The valence-band top is the perfect cell's highest level, moved by r²SCAN's step from its k-point to the true top, and the gap of 2.4 eV is HSE06's by our DFT code. These values leave out spin–orbit coupling, which narrows the ground state's gap by 0.12 eV. The 4f electrons of Pr are held in the core, so any band edge, level or trapping that they would bring is left out.", "As the Fermi level rises through the gap, the defect's charge goes from +1 to −1. (+1/−1) lies 0.93 eV above the valence-band top and 1.43 eV below the conduction-band bottom. It takes more than one electron at once (negative U), and there the charge 0 lies 0.49 eV higher.", "Counting from the valence-band top, the study from r²SCAN's energies, in the same gap, has (+1/−1) at 0.98 eV.", "At a charge of +1, it has 1 O at 1.00 Å. At a charge of −1, it has 2 Pr at 2.07 Å.", "The remaining notes are on the crystal's structure and ground state.", "The ground state's band edges weren't searched for again with spin–orbit coupling, so its gap with that may be too wide."]}, "run_times": {"this_property": ["Our DFT code, r²SCAN single point (5 atoms, 100 k-points): 9 s on 4 vCPUs (Intel Xeon).", "Our DFT code, HSE06 single point with band energies (5 atoms, 147 k-points, bands at 4 k-points): 44 s on 16 vCPUs (AMD EPYC).", "Our DFT code, r²SCAN single point with band energies (5 atoms, 147 k-points, bands at 4 k-points): 11 s on 4 vCPUs (Intel Xeon).", "Our DFT code, r²SCAN DFPT Γ-point phonons, permittivity and Born charges with their ground state (5 atoms, 147 k-points, 256-point k-mesh for the field's response in a reduced basis, 1,872-point k-mesh for the sum of the electric susceptibility): 3.2 min on 4 vCPUs (Intel Xeon).", "pydefect, finite-size charge corrections, 18 runs: 2 to 4 s each on 4 vCPUs (Intel Xeon), summing to 49 s.", "Its runs, timed or not, include those on the perfect crystal, and the semilocal search for the defect's structures."]}}